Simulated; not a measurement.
{"material": "Ca₀.₅Pb₀.₅GeO₃/CaHfO₃ on LaGaO₃(001)", "family": "junctions of perovskite oxides", "design": {"substrate": "LaGaO3", "face": "001", "first": "Ca0.5Pb0.5GeO3", "second": "CaHfO3"}, "junction": "Ca₀.₅Pb₀.₅GeO₃/CaHfO₃ on LaGaO₃(001)", "structure": "perovskite", "substrate": "LaGaO₃", "face": "(001)", "method": {"program": "dft", "version": "0.2.0 for most permittivities and relaxations of superlattices", "settings": "PAW at 520 eV. Each layer is relaxed in r²SCAN as a strained bulk crystal. Its band edges are those of a dielectric-dependent hybrid, which is PBE0 with its share of exact exchange set once to the inverse of the layer's electronic permittivity in r²SCAN. r²SCAN adds the shifts from a finer k-mesh and from spin–orbit coupling. The potentials at the atoms of an r²SCAN superlattice line up the two layers, whose middles are held while the interfaces relax, and the barriers are the mean of its two interfaces'."}, "check_against_measurements": {"summary": "The barrier for holes was compared with five measured junctions (Schafranek et al., 2011; Treske et al., 2015; Baniecki et al., 2017; Kim et al., 2019; Hoffmann et al., 2026), which are too few for a verdict. Two of the five are photoemission values that their authors think 0.3 and 0.4 eV too small, and two more junctions were left out since laboratories disagree. Its mean error was 0.58 eV in a value, more than the measured values' mean size of 0.34 eV, and 0.43 eV in a change between two junctions, which beats predicting no change (0.73 eV) only through one of the five. Two barriers calculated as 1.1 eV were measured as 0.16 and 0.30 eV, and one calculated as −0.54 eV as 0.15 eV. HSE06, which hadn't been chosen beforehand, did better on the same five, with 0.37 eV in a value and 0.16 eV in a change. The barrier for electrons did worse than predicting no change, with a mean error of 1.2 eV on six junctions, whose values were derived from valence offsets and gaps, or from tunnelling fits that their authors call underestimates (Kim et al., 2017 and 2019; Cho et al., 2021). Alloys and the gaps are unchecked.", "properties": {"barrier for holes": {"bar": "missed, with too few cases, an error in a change of 0.43 eV, against a bar of 0.35 and 0.73 for predicting no change, and an error in a value of 0.58 eV, against a bar of 0.17", "least_change_taken_as_resolved": "0.75 eV"}}, "failed": {"barrier for electrons": "an error in a change of 0.83 eV, against a bar of 0.13 and 0.27 for predicting no change"}}, "warnings": "An alloy is one small ordered cell, the interfaces are undoped, and the atoms don't vibrate. Whether a layer could be grown, or would relax its strain, separate or take another structure, is untested. Each bulk layer keeps a centre of inversion, so a ferroelectric is calculated unpolarised. The superlattice's free planes can polarise. In five junctions with a titanate, barring their moves in the plane changed the r²SCAN line-up by up to 0.05 eV. Relaxed in the DFT code's r²SCAN, eleven alloys' lattice constants lay from 0.1% below to 0.8% above the interpolated ones, so an alloy's strains can be out by that much. Two B cations in equal amounts are in rock-salt order, whose gap may be far from a random alloy's. The layers share an AO plane at one interface and a BO₂ plane at the other, and the barriers are the mean of the two. Those planes leave no charge even where the cations' valences differ, so any electron gas is left out.", "definitions": "The barrier for electrons is the second layer's conduction edge less the first's, and that for holes is the first's valence edge less the second's. Of the four methods, the last is the result, and the only one that the check against measurements speaks of. The substrate only sets the lattice in the plane. Strain is positive under tension, against a lattice that in an alloy is interpolated linearly between calculated ones.", "barriers_from_the_first_layer_into_the_second_eV": {"r²SCAN": {"electrons": 3.328, "holes": 0.637}, "HSE06": {"electrons": 3.621, "holes": 0.885}, "dielectric-dependent hybrid": {"electrons": 3.8, "holes": 1.129}, "that hybrid with spin–orbit coupling": {"electrons": 3.789, "holes": 1.116}}, "calculated_alignment": "straddling (type I)", "layers": [{"material": "Ca₀.₅Pb₀.₅GeO₃", "is_an_ordered_model_of_an_alloy": true, "strains_along_the_cell_vectors_in_the_plane_percent": [2.95, 2.95], "principal_strains_in_the_plane_percent": [2.95, 2.95], "strain_along_the_growth_percent": -2.46, "mean_bonds_A": {"Ge–O": 1.929}, "mean_B_O_B_angles_degrees": {"in the plane": 167.7, "across the plane": 162.4}, "electronic_permittivity_r2scan": 5.15, "share_of_exact_exchange": 0.194, "orbitals_of_the_edges_r2scan": {"valence": {"O 2s": 0.009, "O 2p": 0.611, "Ge 4p": 0.016, "Pb 6s": 0.354, "Pb 6p": 0.011}, "conduction": {"O 2s": 0.145, "O 2p": 0.345, "Ge 4s": 0.498, "Pb 6s": 0.008}}, "gap_eV": {"r²SCAN": 0.955, "HSE06": 1.554, "dielectric-dependent hybrid": 1.826, "that hybrid with spin–orbit coupling": 1.802}, "structure_before_relaxing_A": {"symbols": ["O", "O", "O", "O", "O", "O", "O", "O", "O", "O", "O", "O", "Ge", "Ge", "Ge", "Ge", "Ca", "Pb", "Ca", "Pb"], "cell": [[5.509, 0.0, 0.0], [0.0, 5.509, 0.0], [0.0, 0.0, 7.436028]], "positions": [[1.239525, 1.514975, -0.185912], [3.994025, 1.239525, 0.185912], [1.514975, 4.269475, -0.185912], [4.269475, 3.994025, 0.185912], [0.275433, 0.0, 1.859007], [2.479067, 2.7545, 1.859007], [1.239525, 1.514975, 3.903926], [3.994025, 1.239525, 3.532102], [1.514975, 4.269475, 3.903926], [4.269475, 3.994025, 3.532102], [-0.275433, 0.0, 5.577021], [3.029933, 2.7545, 5.577021], [0.0, 0.0, 0.0], [2.7545, 2.7545, 0.0], [0.0, 0.0, 3.718014], [2.7545, 2.7545, 3.718014], [2.7545, 0.0, 1.859007], [0.0, 2.7545, 1.859007], [2.7545, 0.0, 5.577021], [0.0, 2.7545, 5.577021]]}, "structure_after_relaxing_A": {"symbols": ["O", "O", "O", "O", "O", "O", "O", "O", "O", "O", "O", "O", "Ge", "Ge", "Ge", "Ge", "Ca", "Pb", "Ca", "Pb"], "cell": [[5.509, 0.0, 0.0], [0.0, 5.509, 0.0], [0.0, 0.0, 7.381111]], "positions": [[1.389483, 1.357939, 7.220354], [4.054856, 1.305702, 0.236169], [1.454144, 4.203298, 7.144941], [4.119517, 4.151061, 0.160756], [0.322379, -0.04422, 1.845278], [2.532131, 2.863759, 1.845278], [1.389483, 1.357939, 3.851311], [4.054856, 1.305702, 3.454386], [1.454144, 4.203298, 3.926725], [4.119517, 4.151061, 3.529799], [5.186621, 0.04422, 5.535833], [2.976869, 2.645241, 5.535833], [-0.0, -0.0, -0.0], [2.7545, 2.7545, -0.0], [-0.0, -0.0, 3.690555], [2.7545, 2.7545, 3.690555], [2.739984, -0.064151, 1.845278], [-0.056454, 2.735494, 1.845278], [2.769016, 0.064151, 5.535833], [0.056454, 2.773506, 5.535833]]}}, {"material": "CaHfO₃", "is_an_ordered_model_of_an_alloy": false, "strains_along_the_cell_vectors_in_the_plane_percent": [-2.34, -2.34], "principal_strains_in_the_plane_percent": [-2.34, -2.34], "strain_along_the_growth_percent": 1.48, "mean_bonds_A": {"Hf–O": 2.065}, "mean_B_O_B_angles_degrees": {"in the plane": 144.5, "across the plane": 148.1}, "electronic_permittivity_r2scan": 4.1, "share_of_exact_exchange": 0.244, "orbitals_of_the_edges_r2scan": {"valence": {"O 2p": 0.979, "Hf 5p": 0.008, "Hf 4f": 0.01}, "conduction": {"O 2p": 0.039, "Hf 5d": 0.96}}, "gap_eV": {"r²SCAN": 4.921, "HSE06": 6.06, "dielectric-dependent hybrid": 6.755, "that hybrid with spin–orbit coupling": 6.707}, "structure_before_relaxing_A": {"symbols": ["O", "O", "O", "O", "O", "O", "O", "O", "O", "O", "O", "O", "Hf", "Hf", "Hf", "Hf", "Ca", "Ca", "Ca", "Ca"], "cell": [[5.509, 0.0, 0.0], [0.0, 5.509, 0.0], [0.0, 0.0, 8.091138]], "positions": [[1.239525, 1.514975, -0.202293], [3.994025, 1.239525, 0.202293], [1.514975, 4.269475, -0.202293], [4.269475, 3.994025, 0.202293], [0.27543, 0.0, 2.022784], [2.47907, 2.7545, 2.022784], [1.239525, 1.514975, 4.247862], [3.994025, 1.239525, 3.843276], [1.514975, 4.269475, 4.247862], [4.269475, 3.994025, 3.843276], [-0.27543, 0.0, 6.068353], [3.02993, 2.7545, 6.068353], [0.0, 0.0, 0.0], [2.7545, 2.7545, 0.0], [0.0, 0.0, 4.045569], [2.7545, 2.7545, 4.045569], [2.7545, 0.0, 2.022784], [0.0, 2.7545, 2.022784], [2.7545, 0.0, 6.068353], [0.0, 2.7545, 6.068353]]}, "structure_after_relaxing_A": {"symbols": ["O", "O", "O", "O", "O", "O", "O", "O", "O", "O", "O", "O", "Hf", "Hf", "Hf", "Hf", "Ca", "Ca", "Ca", "Ca"], "cell": [[5.509, 0.0, 0.0], [0.0, 5.509, 0.0], [0.0, 0.0, 8.095184]], "positions": [[1.0613, 1.68985, 7.657088], [3.8158, 1.06465, 0.438096], [1.6932, 4.44435, 7.657088], [4.4477, 3.81915, 0.438096], [0.545928, 0.193456, 2.023796], [2.208572, 2.947956, 2.023796], [1.0613, 1.68985, 4.485688], [3.8158, 1.06465, 3.609496], [1.6932, 4.44435, 4.485688], [4.4477, 3.81915, 3.609496], [4.963072, -0.193456, 6.071388], [3.300428, 2.561044, 6.071388], [0.0, 0.0, -0.0], [2.7545, 2.7545, -0.0], [0.0, 0.0, 4.047592], [2.7545, 2.7545, 4.047592], [2.810457, -0.255925, 2.023796], [-0.055957, 2.498575, 2.023796], [2.698543, 0.255925, 6.071388], [0.055957, 3.010425, 6.071388]]}}], "superlattice": {"thicknesses_A": {"Ca₀.₅Pb₀.₅GeO₃": 20.3, "CaHfO₃": 26.3}, "atoms_held": [1, 3, 6, 8, 11, 14, 17, 20, 23, 26, 29, 31, 34, 36, 39, 42, 45, 48, 51, 53, 56, 59, 63, 66, 70, 73, 76, 79, 82, 85, 89, 92, 95, 98, 102, 105, 108, 111, 115, 118], "structure_before_relaxing_A": {"symbols": ["O", "O", "O", "O", "O", "O", "O", "O", "O", "O", "O", "O", "O", "O", "O", "O", "O", "O", "O", "O", "O", "O", "O", "O", "O", "O", "O", "O", "O", "O", "O", "O", "O", "Ge", "Ge", "Ge", "Ge", "Ge", "Ge", "Ge", "Ge", "Ge", "Ge", "Ge", "Ca", "Ca", "Ca", "Pb", "Pb", "Pb", "Ca", "Ca", "Pb", "Pb", "Pb", "O", "O", "O", "O", "O", "O", "O", "O", "O", "O", "O", "O", "O", "O", "O", "O", "O", "O", "O", "O", "O", "O", "O", "O", "O", "O", "O", "O", "O", "O", "O", "O", "O", "O", "O", "O", "O", "O", "O", "Hf", "Hf", "Hf", "Hf", "Hf", "Hf", "Hf", "Hf", "Hf", "Hf", "Hf", "Hf", "Hf", "Ca", "Ca", "Ca", "Ca", "Ca", "Ca", "Ca", "Ca", "Ca", "Ca", "Ca", "Ca", "Ca"], "cell": [[5.509, 0.0, 0.0], [0.0, 5.509, 0.0], [0.0, 0.0, 46.607403]], "positions": [[1.389483, 1.357939, 46.446646], [1.389483, 1.357939, 7.220354], [1.389483, 1.357939, 14.601465], [4.054856, 1.305702, 7.61728], [4.054856, 1.305702, 14.998391], [1.454144, 4.203298, 46.371233], [1.454144, 4.203298, 7.144941], [1.454144, 4.203298, 14.526052], [4.119517, 4.151061, 7.541867], [4.119517, 4.151061, 14.922978], [0.322379, 5.46478, 1.845278], [0.322379, 5.46478, 9.226389], [0.322379, 5.46478, 16.6075], [2.532131, 2.863759, 1.845278], [2.532131, 2.863759, 9.226389], [2.532131, 2.863759, 16.6075], [1.389483, 1.357939, 3.851311], [1.389483, 1.357939, 11.232422], [1.389483, 1.357939, 18.613533], [4.054856, 1.305702, 3.454386], [4.054856, 1.305702, 10.835497], [4.054856, 1.305702, 18.216608], [1.454144, 4.203298, 3.926725], [1.454144, 4.203298, 11.307836], [1.454144, 4.203298, 18.688947], [4.119517, 4.151061, 3.529799], [4.119517, 4.151061, 10.91091], [4.119517, 4.151061, 18.292021], [5.186621, 0.04422, 5.535833], [5.186621, 0.04422, 12.916944], [2.976869, 2.645241, 5.535833], [2.976869, 2.645241, 12.916944], [2.976869, 2.645241, 20.298055], [0.0, 0.0, 0.0], [0.0, 0.0, 7.381111], [0.0, 0.0, 14.762222], [2.7545, 2.7545, 7.381111], [2.7545, 2.7545, 14.762222], [0.0, 0.0, 3.690555], [0.0, 0.0, 11.071666], [0.0, 0.0, 18.452777], [2.7545, 2.7545, 3.690555], [2.7545, 2.7545, 11.071666], [2.7545, 2.7545, 18.452777], [2.739984, 5.444849, 1.845278], [2.739984, 5.444849, 9.226389], [2.739984, 5.444849, 16.6075], [5.452546, 2.735494, 1.845278], [5.452546, 2.735494, 9.226389], [5.452546, 2.735494, 16.6075], [2.769016, 0.064151, 5.535833], [2.769016, 0.064151, 12.916944], [0.056454, 2.773506, 5.535833], [0.056454, 2.773506, 12.916944], [0.056454, 2.773506, 20.298055], [1.0613, 1.68985, 21.883755], [1.0613, 1.68985, 29.978939], [1.0613, 1.68985, 38.074123], [3.8158, 1.06465, 22.759947], [3.8158, 1.06465, 30.855131], [3.8158, 1.06465, 38.950315], [3.8158, 1.06465, 0.438096], [1.6932, 4.44435, 21.883755], [1.6932, 4.44435, 29.978939], [1.6932, 4.44435, 38.074123], [4.4477, 3.81915, 22.759947], [4.4477, 3.81915, 30.855131], [4.4477, 3.81915, 38.950315], [4.4477, 3.81915, 0.438096], [0.545928, 0.193456, 24.345647], [0.545928, 0.193456, 32.440831], [0.545928, 0.193456, 40.536015], [2.208572, 2.947956, 24.345647], [2.208572, 2.947956, 32.440831], [2.208572, 2.947956, 40.536015], [1.0613, 1.68985, 26.807539], [1.0613, 1.68985, 34.902723], [1.0613, 1.68985, 42.997907], [3.8158, 1.06465, 25.931347], [3.8158, 1.06465, 34.026531], [3.8158, 1.06465, 42.121715], [1.6932, 4.44435, 26.807539], [1.6932, 4.44435, 34.902723], [1.6932, 4.44435, 42.997907], [4.4477, 3.81915, 25.931347], [4.4477, 3.81915, 34.026531], [4.4477, 3.81915, 42.121715], [4.963072, 5.315544, 20.298055], [4.963072, 5.315544, 28.393239], [4.963072, 5.315544, 36.488423], [4.963072, 5.315544, 44.583607], [3.300428, 2.561044, 28.393239], [3.300428, 2.561044, 36.488423], [3.300428, 2.561044, 44.583607], [0.0, 0.0, 22.321851], [0.0, 0.0, 30.417035], [0.0, 0.0, 38.512219], [2.7545, 2.7545, 22.321851], [2.7545, 2.7545, 30.417035], [2.7545, 2.7545, 38.512219], [2.7545, 2.7545, 0.0], [0.0, 0.0, 26.369443], [0.0, 0.0, 34.464627], [0.0, 0.0, 42.559811], [2.7545, 2.7545, 26.369443], [2.7545, 2.7545, 34.464627], [2.7545, 2.7545, 42.559811], [2.810457, 5.253075, 24.345647], [2.810457, 5.253075, 32.440831], [2.810457, 5.253075, 40.536015], [5.453043, 2.498575, 24.345647], [5.453043, 2.498575, 32.440831], [5.453043, 2.498575, 40.536015], [2.698543, 0.255925, 20.298055], [2.698543, 0.255925, 28.393239], [2.698543, 0.255925, 36.488423], [2.698543, 0.255925, 44.583607], [0.055957, 3.010425, 28.393239], [0.055957, 3.010425, 36.488423], [0.055957, 3.010425, 44.583607]]}, "structure_after_relaxing_A": {"symbols": ["O", "O", "O", "O", "O", "O", "O", "O", "O", "O", "O", "O", "O", "O", "O", "O", "O", "O", "O", "O", "O", "O", "O", "O", "O", "O", "O", "O", "O", "O", "O", "O", "O", "Ge", "Ge", "Ge", "Ge", "Ge", "Ge", "Ge", "Ge", "Ge", "Ge", "Ge", "Ca", "Ca", "Ca", "Pb", "Pb", "Pb", "Ca", "Ca", "Pb", "Pb", "Pb", "O", "O", "O", "O", "O", "O", "O", "O", "O", "O", "O", "O", "O", "O", "O", "O", "O", "O", "O", "O", "O", "O", "O", "O", "O", "O", "O", "O", "O", "O", "O", "O", "O", "O", "O", "O", "O", "O", "O", "Hf", "Hf", "Hf", "Hf", "Hf", "Hf", "Hf", "Hf", "Hf", "Hf", "Hf", "Hf", "Hf", "Ca", "Ca", "Ca", "Ca", "Ca", "Ca", "Ca", "Ca", "Ca", "Ca", "Ca", "Ca", "Ca"], "cell": [[5.509, 0.0, 0.0], [0.0, 5.509, 0.0], [0.0, 0.0, 46.607403]], "positions": [[1.089835, 1.458608, 46.172283], [1.389483, 1.357939, 7.220354], [1.383478, 1.358997, 14.603263], [4.054856, 1.305702, 7.61728], [4.046036, 1.308133, 14.98699], [1.417491, 4.328124, 46.182436], [1.454144, 4.203298, 7.144941], [1.44814, 4.206752, 14.520065], [4.119517, 4.151061, 7.541867], [4.108022, 4.154645, 14.909115], [0.375177, 5.472479, 1.813802], [0.322379, 5.46478, 9.226389], [0.307225, 5.469972, 16.595798], [2.54287, 2.828419, 1.918633], [2.532131, 2.863759, 9.226389], [2.508349, 2.875077, 16.593969], [1.411715, 1.341823, 3.886458], [1.389483, 1.357939, 11.232422], [1.32741, 1.387331, 18.599286], [4.077908, 1.291829, 3.46949], [4.054856, 1.305702, 10.835497], [4.01275, 1.298047, 18.163832], [1.486915, 4.212965, 3.950544], [1.454144, 4.203298, 11.307836], [1.43585, 4.216026, 18.661327], [4.167411, 4.127901, 3.515143], [4.119517, 4.151061, 10.91091], [4.081299, 4.167252, 18.278445], [5.189682, 0.032915, 5.537455], [5.186621, 0.04422, 12.916944], [2.99743, 2.650123, 5.545124], [2.976869, 2.645241, 12.916944], [2.94966, 2.602084, 20.262414], [-0.0746, 0.000347, -0.156591], [0.0, 0.0, 7.381111], [-0.007344, -0.005656, 14.755791], [2.7545, 2.7545, 7.381111], [2.753455, 2.751461, 14.756339], [0.029358, -0.011346, 3.668118], [0.0, 0.0, 11.071666], [-0.028813, -0.009215, 18.442787], [2.740138, 2.741999, 3.721521], [2.7545, 2.7545, 11.071666], [2.759647, 2.754759, 18.436784], [2.756991, 5.424202, 1.968229], [2.739984, 5.444849, 9.226389], [2.722614, 5.431405, 16.554901], [5.428636, 2.700329, 1.849609], [5.452546, 2.735494, 9.226389], [5.458133, 2.720896, 16.594563], [2.778632, 0.060831, 5.568051], [2.769016, 0.064151, 12.916944], [0.048078, 2.771139, 5.537088], [0.056454, 2.773506, 12.916944], [0.055124, 2.747078, 20.262752], [1.001512, 1.792067, 22.206245], [1.0613, 1.68985, 29.978939], [1.061124, 1.686364, 38.061996], [3.874251, 1.121544, 22.708596], [3.8158, 1.06465, 30.855131], [3.81302, 1.075005, 38.948419], [3.940892, 1.082978, 0.200542], [1.828778, 4.575467, 21.962259], [1.6932, 4.44435, 29.978939], [1.682964, 4.445437, 38.061898], [4.436511, 3.879444, 22.801825], [4.4477, 3.81915, 30.855131], [4.433098, 3.829744, 38.957993], [4.299156, 4.021019, 0.076644], [0.558105, 0.154598, 24.375939], [0.545928, 0.193456, 32.440831], [0.538909, 0.197964, 40.531613], [2.248857, 2.982202, 24.375411], [2.208572, 2.947956, 32.440831], [2.178639, 2.962807, 40.508684], [1.090982, 1.681099, 26.815459], [1.0613, 1.68985, 34.902723], [0.974686, 1.765251, 42.927415], [3.838568, 1.071015, 25.925071], [3.8158, 1.06465, 34.026531], [3.802934, 1.088766, 42.09339], [1.698582, 4.433358, 26.848413], [1.6932, 4.44435, 34.902723], [1.706046, 4.492687, 42.96741], [4.480697, 3.808811, 25.967746], [4.4477, 3.81915, 34.026531], [4.410706, 3.847354, 42.146555], [5.175432, 5.588514, 20.270358], [4.960622, 5.319375, 28.403372], [4.963072, 5.315544, 36.488423], [5.019178, 5.398181, 44.591979], [3.318529, 2.555566, 28.405801], [3.300428, 2.561044, 36.488423], [3.201023, 2.552615, 44.523516], [0.071378, -0.022586, 22.373645], [0.0, 0.0, 30.417035], [-0.005767, 0.004481, 38.509117], [2.750775, 2.770519, 22.381606], [2.7545, 2.7545, 30.417035], [2.747219, 2.759449, 38.496931], [2.711612, 2.747397, -0.125071], [0.012998, -0.001057, 26.393479], [0.0, 0.0, 34.464627], [-0.003639, 0.015318, 42.547814], [2.780826, 2.766131, 26.392923], [2.7545, 2.7545, 34.464627], [2.700955, 2.750947, 42.504076], [2.848579, 5.287037, 24.312409], [2.810457, 5.253075, 32.440831], [2.804857, 5.258408, 40.527419], [5.483675, 2.492405, 24.354883], [5.453043, 2.498575, 32.440831], [5.421464, 2.504114, 40.553139], [2.792637, 0.078668, 20.104145], [2.701642, 0.261618, 28.40686], [2.698543, 0.255925, 36.488423], [2.694592, 0.173106, 44.65044], [0.070539, 3.013814, 28.389506], [0.055957, 3.010425, 36.488423], [-0.02365, 2.987468, 44.599076]]}}, "run_times": ["r²SCAN relaxation of a strained layer in the DFT code, 4 runs (20 atoms): 58 to 119 s each on 16 vCPUs (AMD EPYC, Intel Xeon).", "r²SCAN bands and permittivity of a strained layer in the DFT code, 2 runs (20 atoms): 135 to 226 s each on 16 vCPUs (AMD EPYC, Intel Xeon).", "r²SCAN, HSE06, dielectric-dependent hybrid and spin–orbit levels of a strained layer in the DFT code, 2 runs (20 atoms): 174 to 202 s each on 16 vCPUs (AMD EPYC, Intel Xeon).", "r²SCAN relaxation of the superlattice (120 atoms): 413 s on 16 vCPUs (AMD EPYC)."]}